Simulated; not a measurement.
{"material": "amorphous SiO₂/largely crystalline HfO₂ with an oxide layer of 75% Li and 25% V", "family": "dipole layers between amorphous silica and largely crystalline hafnia", "design": {"dopant": "V", "codopant": "Li", "share": 75}, "added_cations_1e14_per_cm2": {"Li": 5.44, "V": 1.81}, "method": "Learned potentials made this structure. NEP89 quenched the two films, and PET-MAD relaxed them, and then, with every mass set to 25 u, melted the middle of the stack at 5000 K, held it at 3200 K for 4.5 ps, cooled it to 1400 K in 9 ps and then to 100 K, and relaxed it. r²SCAN at 500 eV (PAW, Γ point, dipole correction) then relaxed it for up to 12 steps, towards 0.12 eV/Å. Atoms tagged 0 stayed where the potentials put them, and those tagged 2 moved as one body. The undoped stacks' and crystalline oxides' values were calculated beforehand in the DFT code, with the same PAW files. A threshold shift is the vacuum step of a blank, which is the same stack with a layer of HfO₂, less this stack's.", "check_against_measurements": "This method missed its check: for six elements, differences between mean shifts were 0.32 V off, where 0.25 was allowed and predicting no change gives 0.44. That supports a large change's direction, and not its size. The other quantities are unchecked. No measured shift was compared for Li. No measured shift was compared for V.", "limits": "There is no silicon channel, gate metal or fixed charge, and the layer was put at the interface by hand. The potentials have no explicit long-range electrostatics. PET-MAD's energies favour large dipoles more than r²SCAN's do, so it probably exaggerates differences between layers. The slab's free faces can set its gap. The melt's height is fixed by an assumed volume for each oxide, which the added thickness mostly repeats.", "note": "This is one small glass. Its step scatters from glass to glass by 0.6 to 1.2 V, depending on the layer, so only the mean of many is a prediction. A state's shares are as the DFT code divides it among the atoms, and another division would give other shares.", "zero_of_the_shifts": "The blank only adds HfO₂ to HfO₂, which should shift nothing, yet its vacuum step lies 0.26 ± 0.05 V from that of the stack with no layer, for an unknown cause. So the zero of these shifts is unsure by about that much, and those from the blank were mostly more negative than the measured ones.", "threshold_shift_of_all_cells_V": {"mean": -0.813, "standard_error": 0.087, "cells": 126, "mean_from_the_stack_with_no_layer": -0.547}, "r2SCAN": {"vacuum_step_hafnia_less_silica_eV": -0.914, "slab_gap_eV": 2.507, "highest_filled_state_shares": {"O": 0.95, "Si": 0.0, "Hf": 0.04, "Li": 0.0, "V": 0.0}, "lowest_empty_state_shares": {"O": 0.27, "Si": 0.0, "Hf": 0.03, "Li": 0.01, "V": 0.69}, "threshold_shift_V": -1.014, "largest_force_left_eV_per_angstrom": 0.288, "dopants": {"Li": {"effective_coordination_number": 2.89, "oxygen_bond_angstrom": 1.949, "share_of_its_oxygens_on_Si": 0.29, "share_of_its_oxygens_on_Hf": 0.71}, "V": {"effective_coordination_number": 4.11, "oxygen_bond_angstrom": 1.747, "share_of_its_oxygens_on_Si": 0.11, "share_of_its_oxygens_on_Hf": 0.78}}, "Si_O_Si_bridges": 44, "oxygens_on_one_Si": 8, "O_O_bonds": 0}, "structure_from_the_learned_potentials": {"cell_angstrom": [10.5, 10.5, 28.0], "elements": "O O O O Si O O Si Si Si O O Si O O O O Si Si O O O O O Si Si O Si O O O O O Si Si Si O Si Si Si Si O O O O O O Si O O O O O O O O O O Si Si Si O O Si O O Si O O O Si O O O O O Hf O O Hf O O O O Hf O O O O O O O Hf O Hf O Hf O O Hf O O Hf Hf Hf Hf O Hf Hf O O Hf O O Hf O O O O O O Hf Hf O Hf O O O O O Hf Hf Hf O O Hf O Hf O O Hf O O O O Li V O V O Li Li Li O O O Li O Li O", "tags": "1011010000011000100100010110010101111111100011011001010111101110100100012111122221221221111122111222111211122112121221212111211212122222122112221111111111111111", "positions_angstrom": [[2.462, 6.732, 10.21], [8.428, 9.501, 7.35], [1.224, 2.544, 9.568], [0.641, 6.285, 12.831], [6.46, 1.243, 5.873], [7.085, 6.544, 11.419], [7.334, 5.438, 5.59], [0.918, 10.482, 6.387], [5.293, 10.36, 8.118], [8.407, 6.592, 6.049], [3.147, 2.494, 5.956], [8.971, 4.896, 12.332], [6.451, 7.912, 10.828], [2.041, 4.934, 5.926], [6.105, 4.55, 7.84], [6.341, 0.931, 7.466], [5.124, 10.396, 9.714], [0.314, 2.493, 8.2], [7.405, 8.448, 8.045], [1.791, 9.956, 10.131], [0.814, 1.424, 7.11], [8.409, 8.034, 5.218], [5.873, 8.886, 7.657], [4.598, 5.148, 10.055], [0.693, 5.272, 6.794], [5.154, 10.362, 11.326], [5.521, 1.364, 11.842], [3.574, 0.929, 6.002], [9.287, 2.164, 8.593], [5.334, 2.75, 9.607], [3.861, 0.274, 7.477], [3.719, 9.988, 12.006], [2.281, 0.068, 5.489], [0.542, 9.467, 9.198], [2.647, 5.821, 15.772], [10.498, 5.154, 11.897], [6.771, 3.797, 11.533], [1.002, 6.592, 9.558], [9.056, 1.298, 9.944], [7.369, 5.148, 12.216], [2.122, 10.247, 11.7], [7.872, 6.982, 7.541], [10.147, 10.115, 5.439], [5.003, 0.852, 5.203], [6.215, 9.21, 11.845], [0.181, 7.975, 9.658], [0.218, 3.897, 7.459], [6.311, 2.4, 10.854], [1.866, 1.356, 11.907], [9.927, 5.966, 6.023], [1.153, 6.205, 8.022], [4.948, 7.634, 10.299], [7.592, 0.254, 5.213], [1.51, 5.17, 16.733], [3.555, 4.084, 7.967], [7.51, 1.431, 10.322], [3.929, 6.219, 12.355], [9.391, 4.269, 15.481], [0.89, 2.42, 11.173], [6.264, 4.364, 6.208], [3.95, 6.433, 10.797], [9.746, 10.365, 9.619], [0.065, 5.514, 10.322], [4.898, 4.13, 8.88], [9.849, 1.917, 11.229], [6.743, 2.852, 5.758], [3.355, 4.049, 6.341], [0.974, 3.819, 12.015], [0.94, 9.397, 7.591], [4.732, 4.597, 5.653], [8.635, 9.6, 5.74], [7.446, 8.437, 9.662], [4.574, 9.504, 20.981], [5.409, 9.189, 17.18], [0.85, 7.521, 18.136], [3.273, 2.388, 17.027], [9.873, 4.084, 17.469], [7.342, 0.758, 22.741], [2.045, 9.503, 20.775], [0.802, 2.505, 22.363], [7.342, 7.76, 22.753], [6.863, 5.448, 13.724], [7.342, 4.253, 22.747], [4.899, 4.259, 22.79], [4.356, 0.651, 17.321], [4.899, 7.753, 22.792], [4.578, 2.507, 20.976], [8.491, 7.837, 19.118], [8.371, 0.758, 19.064], [8.387, 2.673, 17.338], [3.292, 4.253, 19.087], [5.952, 7.488, 18.733], [6.047, 2.505, 22.37], [9.821, 9.504, 20.984], [0.618, 7.97, 14.059], [7.994, 0.987, 15.46], [6.956, 2.574, 18.719], [4.9, 0.757, 22.792], [7.294, 6.013, 20.792], [6.046, 9.504, 22.373], [3.682, 6.359, 17.021], [3.132, 7.737, 19.203], [9.21, 0.8, 17.23], [0.797, 6.005, 22.366], [2.029, 2.654, 18.603], [1.933, 9.306, 18.651], [4.966, 7.72, 15.14], [3.459, 7.755, 21.261], [6.042, 6.006, 22.373], [5.003, 0.524, 15.256], [9.354, 7.255, 14.98], [8.706, 7.757, 21.274], [6.076, 4.36, 18.61], [7.292, 9.506, 20.788], [7.316, 5.986, 18.667], [4.576, 6.007, 20.973], [10.155, 4.259, 22.794], [0.387, 2.154, 17.416], [2.096, 7.758, 22.739], [5.839, 2.291, 16.903], [9.822, 6.008, 20.98], [2.122, 5.958, 18.651], [6.907, 9.333, 18.718], [2.957, 0.76, 19.094], [3.462, 4.256, 21.258], [5.804, 0.674, 18.803], [2.841, 9.831, 16.966], [2.049, 2.508, 20.775], [6.564, 6.316, 16.572], [2.096, 4.252, 22.732], [8.183, 5.712, 15.27], [3.464, 0.755, 21.258], [8.71, 4.257, 21.273], [10.156, 0.756, 22.792], [9.825, 2.509, 20.98], [0.801, 9.503, 22.365], [0.775, 4.334, 18.932], [8.713, 0.756, 21.27], [2.096, 0.753, 22.729], [2.103, 7.133, 14.995], [9.723, 8.129, 17.087], [2.046, 6.012, 20.779], [10.153, 7.753, 22.797], [7.298, 2.511, 20.786], [6.125, 2.826, 14.291], [2.499, 5.363, 13.112], [5.19, 7.473, 16.747], [1.298, 9.348, 12.755], [6.397, 1.636, 15.348], [0.14, 9.98, 17.981], [3.934, 3.066, 15.139], [1.388, 10.481, 16.086], [4.702, 9.422, 14.25], [3.429, 4.832, 14.803], [8.171, 9.438, 17.123], [0.168, 9.232, 15.566], [4.914, 5.88, 13.868], [8.556, 4.275, 19.174], [4.544, 4.033, 17.652], [8.956, 6.062, 17.293]]}, "structure_after_r2SCAN": {"cell_angstrom": [10.5, 10.5, 28.0], "elements": "O O O O Si O O Si Si Si O O Si O O O O Si Si O O O O O Si Si O Si O O O O O Si Si Si O Si Si Si Si O O O O O O Si O O O O O O O O O O Si Si Si O O Si O O Si O O O Si O O O O O Hf O O Hf O O O O Hf O O O O O O O Hf O Hf O Hf O O Hf O O Hf Hf Hf Hf O Hf Hf O O Hf O O Hf O O O O O O Hf Hf O Hf O O O O O Hf Hf Hf O O Hf O Hf O O Hf O O O O Li V O V O Li Li Li O O O Li O Li O", "tags": "1011010000011000100100010110010101111111100011011001010111101110100100012111122221221221111122111222111211122112121221212111211212122222122112221111111111111111", "positions_angstrom": [[2.481, 6.722, 10.188], [8.428, 9.501, 7.35], [1.22, 2.51, 9.571], [0.72, 6.293, 12.754], [6.46, 1.243, 5.873], [7.118, 6.503, 11.386], [7.334, 5.438, 5.59], [0.918, 10.482, 6.387], [5.293, 10.36, 8.118], [8.407, 6.592, 6.049], [3.147, 2.494, 5.956], [9.036, 4.916, 12.376], [6.475, 7.868, 10.781], [2.041, 4.934, 5.926], [6.105, 4.55, 7.84], [6.341, 0.931, 7.466], [5.127, 10.364, 9.706], [0.314, 2.493, 8.2], [7.405, 8.448, 8.045], [1.796, 9.898, 10.13], [0.814, 1.424, 7.11], [8.409, 8.034, 5.218], [5.873, 8.886, 7.657], [4.571, 5.082, 10.111], [0.693, 5.272, 6.794], [5.144, 10.323, 11.313], [5.524, 1.334, 11.784], [3.574, 0.929, 6.002], [9.287, 2.164, 8.593], [5.335, 2.722, 9.559], [3.861, 0.274, 7.477], [3.715, 9.945, 11.964], [2.281, 0.068, 5.489], [0.548, 9.44, 9.194], [2.76, 5.387, 15.539], [10.564, 5.133, 11.878], [6.886, 3.736, 11.396], [1.007, 6.58, 9.557], [9.06, 1.268, 9.924], [7.423, 5.079, 12.136], [2.112, 10.17, 11.707], [7.872, 6.982, 7.541], [10.147, 10.115, 5.439], [5.003, 0.852, 5.203], [6.166, 9.122, 11.837], [0.169, 7.95, 9.649], [0.218, 3.897, 7.459], [6.332, 2.339, 10.778], [1.816, 1.276, 11.915], [9.927, 5.966, 6.023], [1.153, 6.205, 8.022], [5.024, 7.572, 10.129], [7.592, 0.254, 5.213], [1.691, 4.588, 16.455], [3.555, 4.084, 7.967], [7.502, 1.333, 10.263], [4.03, 6.43, 12.314], [9.517, 3.719, 15.197], [0.877, 2.369, 11.176], [6.264, 4.364, 6.208], [3.989, 6.465, 10.737], [9.764, 10.348, 9.605], [0.086, 5.474, 10.297], [4.898, 4.13, 8.88], [9.822, 1.908, 11.213], [6.743, 2.852, 5.758], [3.355, 4.049, 6.341], [0.987, 3.776, 11.997], [0.94, 9.397, 7.591], [4.732, 4.597, 5.653], [8.635, 9.6, 5.74], [7.488, 8.446, 9.661], [4.734, 8.786, 20.746], [5.467, 8.574, 17.093], [1.056, 6.805, 17.914], [3.445, 1.727, 16.79], [10.028, 3.354, 17.164], [7.503, 0.04, 22.506], [2.205, 8.784, 20.54], [0.963, 1.786, 22.128], [7.502, 7.042, 22.517], [6.9, 5.229, 13.647], [7.502, 3.535, 22.512], [5.059, 3.54, 22.554], [4.507, -0.015, 17.087], [5.059, 7.034, 22.557], [4.738, 1.788, 20.741], [8.666, 7.119, 18.905], [8.521, 0.026, 18.799], [8.654, 1.89, 17.034], [3.471, 3.545, 18.847], [6.151, 6.809, 18.471], [6.208, 1.787, 22.135], [9.981, 8.786, 20.749], [0.732, 7.88, 14.155], [8.079, 0.34, 15.11], [7.237, 1.809, 18.461], [5.061, 0.039, 22.557], [7.454, 5.295, 20.557], [6.206, 8.786, 22.138], [3.858, 5.75, 16.797], [3.309, 7.049, 18.966], [9.461, -0.014, 16.791], [0.957, 5.287, 22.131], [2.201, 1.949, 18.368], [2.097, 8.628, 18.384], [5.204, 7.205, 15.039], [3.62, 7.036, 21.026], [6.202, 5.287, 22.138], [5.162, -0.119, 15.0], [9.622, 6.87, 15.073], [8.867, 7.038, 21.039], [6.258, 3.599, 18.354], [7.452, 8.788, 20.553], [7.423, 5.198, 18.431], [4.737, 5.289, 20.738], [10.315, 3.54, 22.559], [0.646, 1.381, 17.093], [2.256, 7.04, 22.504], [6.062, 1.557, 16.71], [9.983, 5.29, 20.745], [2.326, 5.254, 18.412], [7.035, 8.774, 18.51], [3.144, 0.058, 18.868], [3.623, 3.538, 21.023], [5.94, 0.044, 18.634], [2.884, 9.295, 16.687], [2.209, 1.789, 20.54], [6.744, 5.645, 16.367], [2.256, 3.534, 22.497], [8.423, 5.264, 15.069], [3.624, 0.037, 21.023], [8.87, 3.539, 21.038], [10.316, 0.038, 22.557], [9.985, 1.79, 20.745], [0.961, 8.784, 22.13], [0.949, 3.609, 18.609], [8.873, 0.038, 21.035], [2.256, 0.035, 22.494], [2.175, 6.81, 14.976], [9.788, 7.41, 17.21], [2.206, 5.293, 20.544], [10.314, 7.035, 22.561], [7.458, 1.792, 20.551], [6.22, 2.342, 14.174], [2.58, 5.516, 12.976], [5.375, 6.818, 16.63], [1.358, 9.222, 12.764], [6.514, 1.023, 15.1], [0.204, 9.179, 17.977], [4.33, 2.841, 14.524], [1.69, 10.542, 15.899], [4.966, 8.783, 13.936], [3.524, 4.556, 14.415], [8.259, 8.76, 16.901], [0.149, 9.314, 15.431], [5.013, 5.72, 13.726], [8.731, 3.512, 18.918], [4.724, 3.161, 17.439], [9.1, 5.319, 17.125]]}, "run_times": ["melt and quench of 2 cells with the learned potential PET-MAD, 64 runs (160 atoms): 2,052 to 5,844 s each on 4 vCPUs (AMD EPYC, Intel Xeon).", "r²SCAN relaxation, 127 runs (160 atoms): 99 to 671 s each on 16 vCPUs (AMD EPYC, Intel Xeon).", "HSE06 single point, 4 runs (160 atoms): 463 to 882 s each on 16 vCPUs (AMD EPYC, Intel Xeon)."]}